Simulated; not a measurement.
{"formula": "CsMg4AsP2", "space_group": "P4/mmm", "property": "refractive index and optical absorption", "method": {"name": "r²SCAN+rVV10 by independent particles, moved to HSE06's gap, without excitons, local fields, phonons or spin–orbit coupling", "program": "dft", "known_error": "In our tests on 54 crystals with direct gaps over 1.2 eV, it missed the refractive index measured below the gap by 3% on average, while Abbe numbers were about a quarter too high, and absorption near the edge was often only half the measured."}, "notes": ["The onsets share the error of HSE06's gap. In our tests on 150 semiconductors to which it gave 1 to 4 eV, HSE06 missed the measured gap by 0.3 eV on average, and was up to about 1 eV too narrow in ionic ones.", "The remaining notes are on the crystal's structure and ground state.", "The gap in r²SCAN+rVV10 is typically 20 to 30% too narrow, by our tests."], "values": {"refractive_index_at_long_wavelengths": 2.53, "electronic_permittivity": 6.41, "refractive_index_at_589_nm": 2.78, "refractive_index_at_589_nm_by_polarisation": {"across c": 2.8, "along c": 2.74}, "birefringence_at_long_wavelengths": 0.035, "birefringence_at_589_nm": 0.058, "abbe_number": null, "onset_of_direct_absorption_at_1_per_μm_eV": 2.64, "onset_above_band_gap_eV": 0.79, "onset_of_direct_absorption_at_10_per_μm_eV": 3.33, "direct_absorption_at_589_nm_per_μm": 0, "efficiency_of_an_ideal_solar_cell_0.5_μm_thick_by_direct_absorption_percent": 9.4}, "structure": {"cell": {"a": 4.398, "c": 10.543}, "sites": [["Cs", "1a", 0, 0, 0], ["Mg", "4i", 0, 0.5, 0.3407], ["As", "1b", 0, 0, 0.5], ["P", "2h", 0.5, 0.5, 0.2232]], "relaxed_in": "r²SCAN+rVV10", "starting_structure": "a calculated one from the Open Quantum Materials Database"}, "ground_state": {"method": "r²SCAN+rVV10", "program": "dft", "energy_above_hull_meV_per_atom": 18, "magnetic_order": "none"}, "notes_on_the_results": {"notes": ["Every transition is moved up by 0.31 eV, which makes the least direct gap 2.04 eV, as in HSE06. The band gap in HSE06 is 1.85 eV, and without phonons nothing is absorbed between the two.", "The transition across r²SCAN+rVV10's least direct gap, at Γ, is forbidden or nearly so: its Kane energy 2|p|²/m is under 0.01 eV. The first transition at that point whose mean Kane energy is 1 eV or more lies 0.16 eV higher.", "Direct absorption that is under 1 per μm, but can still matter in a thick piece, begins at the least direct gap of 2.04 eV.", "Some polarisation reaches 1 per μm at 2.35 eV, and at 2.86 eV all of them do, a spread of 0.51 eV. By axis, it is first reached at 2.35 eV across c and 2.86 eV along c. In between, the strongest absorption falls back to 1.2 per μm, at 2.85 eV.", "Up to 9 eV, the mean ε₂, smoothed by 0.1 eV, has a peak of 17 at 4.5 eV.", "The mean index rises by 0.2096 from 656 to 486 nm, for an Abbe number of 8.5, which doesn't count, since the crystal absorbs at or near those wavelengths.", "Sunlight (AM1.5G) offers 18.3 mA/cm² above the band gap of 1.85 eV, of which a film 500 nm thick on a mirror, with no reflection at its front, absorbs 6.7 by direct transitions. With only the radiative loss of a perfect absorber with that gap, a film's efficiency would be 9.4%."]}, "run_times": {"this_property": ["HSE06 single point with band energies (8 atoms, 64 k-points, bands at 2 k-points): 23 s on 16 vCPUs (Intel Xeon).", "r²SCAN+rVV10 single point with independent-particle optics (8 atoms, 100 k-points, 50-point k-mesh for the optics, 75 bands, k·p interpolation between the k-points): 33 s on 4 vCPUs (Intel Xeon).", "r²SCAN+rVV10 single point with independent-particle optics (8 atoms, 100 k-points, 1 k-point for the optics, 15 empty bands): 15 s on 4 vCPUs (Intel Xeon).", "Together these used 9.3 vCPU-minutes."]}}